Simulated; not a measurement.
{"material": "monolayer ZrS₂ on Sb(01-12)", "family": "contacts to monolayer semiconductors", "design": {"channel": "ZrS2", "contact": "Sb", "face": "(01-12)"}, "system": "monolayer ZrS₂ on Sb(01-12)", "channel": "ZrS₂", "contact": "Sb", "contact_structure": "arsenic type", "contact_face": "(01-12)", "method": "One unstrained sheet on a slab of the contact, relaxed in r²SCAN+rVV10 by our DFT code, with 0.1 eV of Gaussian smearing, from a structure that the learned potential PET-MAD had chosen and relaxed. The Fermi level and the electrostatic potential are from r²SCAN+rVV10 single points in our DFT code. The work of separation is from r²SCAN+rVV10 single points on the whole and its two parts, in our DFT code. The free sheet's HSE06 band edges, from our DFT code, with corrections for spin–orbit coupling and the k-mesh from r²SCAN+rVV10 in VASP 6.6.1 (our patched build), are placed by the electrostatic potential at the sheet's innermost atoms. The values are the cells' weighted mean. The sheet can shift the work function even of this contact's underside, so that is taken from a single point on each bare slab, with the contact's atoms left in place, in r²SCAN+rVV10 in our DFT code. The change in the vacuum level is counted from that bare underside too, so it includes any change that the sheet makes by moving the contact's top atoms.", "check_against_measurements": {"summary": "Against published spectra of 18 monolayers on clean conductors (such as those of Bruix et al.), hole barriers were 0.20 eV off (root mean square, and 0.64 at worst), and the change from one channel to another 0.13 eV off, while three monolayer transistors' electron barriers (Xing et al. and Liu et al.) were 0.16 to 0.63 eV under the calculated ones. The change from one contact to another is much less sure: in those spectra it was 0.23 eV off, no better than predicting no change (0.20), and in devices, mostly of thicker flakes that were calculated as one sheet, it was 0.34 eV off against 0.42, a gain that rests on one laboratory's series, with only 5 of 14 large calculated changes measured at half their size or more. One more measured contact gave no result, as its relaxation didn't settle. A later comparison, with one spectrum each of MoSSe, WSSe, PtTe₂, phosphorene, arsenene and PbI₂ (such as that of Sakano et al.), was worse: their hole barriers were 0.38 eV off (0.73 for phosphorene), and a change of channel 0.41 eV, against 0.73 for predicting none. Beyond those, only the dichalcogenides of Mo and W, PtSe₂, InSe and GaSe were compared. The other properties, the metallic compounds and most of the other contacts weren't.", "properties": {"electron barrier": {"bar": "missed, with an error of 0.23 eV in a change of contact in spectra, against 0.20 for predicting no change, though it met the bar in devices and, over all the spectra, for a change of channel", "least_change_taken_as_resolved": "0.45 eV"}, "hole barrier": {"bar": "missed, with an error of 0.23 eV in a change of contact in spectra, against 0.20 for predicting no change, though it met the bar in devices and, over all the spectra, for a change of channel", "least_change_taken_as_resolved": "0.45 eV"}}, "failed": {"a barrier's change between two contacts, against spectra": "an error in a change of 0.23 eV, against a bar of 0.40 and 0.20 for predicting no change, though it beat that against devices"}}, "limits": "This is an ideal, clean and static contact to an undoped sheet, unlike a metal that is evaporated straight onto one. The free sheet's edges are moved rigidly, which leaves out the contact's screening of the gap and the mixing of their states. Barriers read from transistors can be far lower. Only pure Fe, Co and Ni have spin, and no charge density wave is looked for, though a contact's free top layer can relax into one. A thin slab's work function and the change in its vacuum level swing with its thickness, and the sheet can settle differently on each slab. Here the two slabs' changes are 0.05 eV apart (1.1% of the work function).", "definitions": "The electron barrier is the sheet's conduction edge less the Fermi level, and the hole barrier the Fermi level less its valence edge. The spacing is between the two facing planes of atoms. The work of separation parts the two without letting either relax.", "free_sheet": {"structure": "1T", "lattice_A": [3.678, 3.678], "ionisation_energy_eV": 7.059, "electron_affinity_eV": 5.073}, "values": {"electron_barrier_eV": 0.267, "hole_barrier_eV": 1.719, "work_function_of_slab_underside_eV": 4.282, "vacuum_level_change_on_adding_sheet_eV": 1.008, "rigid_work_of_separation_J_per_m2": 0.367, "spacing_between_outer_planes_A": 3.189}, "cells": [{"contact_thickness": "8 planes", "contact_strains": [0.0283, -0.0316], "area_A2": 58.58, "weight": 0.5, "values": {"electron_barrier_eV": 0.251, "hole_barrier_eV": 1.735, "work_function_of_slab_underside_eV": 4.247, "vacuum_level_change_on_adding_sheet_eV": 1.031, "rigid_work_of_separation_J_per_m2": 0.35, "spacing_between_outer_planes_A": 3.168}, "largest_force_eV_per_A": 0.017, "structure_from_learned_potential": {"cell_A": [[-0.0, 6.371, 0.0], [-9.195, -3.185, 0.0], [0.0, 0.0, 29.222]], "symbols": ["Zr", "S", "S", "Zr", "S", "S", "Zr", "S", "S", "Zr", "S", "S", "Zr", "S", "S", "Sb", "Sb", "Sb", "Sb", "Sb", "Sb", "Sb", "Sb", "Sb", "Sb", "Sb", "Sb", "Sb", "Sb", "Sb", "Sb", "Sb", "Sb", "Sb", "Sb", "Sb", "Sb", "Sb", "Sb"], "positions_A": [[-7.513, 0.938, 20.793], [-7.517, 3.063, 22.219], [-5.672, 2.001, 19.328], [-3.84, 0.936, 20.794], [-3.838, 3.062, 22.222], [-1.998, 2.001, 19.326], [-5.677, 4.123, 20.796], [-5.679, 6.249, 22.22], [-3.844, 5.184, 19.329], [-0.161, 0.942, 20.797], [-0.16, 3.066, 22.218], [1.678, 2.001, 19.326], [-2.004, 4.122, 20.796], [-1.999, 6.249, 22.219], [-0.16, 5.189, 19.333], [-3.223, 3.295, 16.13], [-0.157, 0.109, 16.126], [-6.285, 0.114, 16.13], [-0.307, 3.561, 16.124], [-6.436, 3.569, 16.126], [-3.372, 0.379, 16.124], [-0.135, 3.325, 13.264], [-6.265, 3.325, 13.264], [-3.2, 0.14, 13.264], [-6.479, 0.362, 13.261], [-3.414, 3.548, 13.261], [-0.348, 0.362, 13.261], [-6.4, 0.28, 9.857], [-3.334, 3.465, 9.857], [-0.269, 0.28, 9.857], [-3.548, 0.502, 9.859], [-0.483, 3.688, 9.859], [-6.613, 3.688, 9.859], [-3.469, 0.42, 7.006], [-0.404, 3.605, 7.006], [-6.534, 3.605, 7.006], [-0.618, 0.642, 7.0], [-6.748, 0.642, 7.0], [-3.683, 3.828, 7.0]]}, "structure_after_dft": {"cell_A": [[-0.0, 6.371, 0.0], [-9.195, -3.185, 0.0], [0.0, 0.0, 29.222]], "symbols": ["Zr", "S", "S", "Zr", "S", "S", "Zr", "S", "S", "Zr", "S", "S", "Zr", "S", "S", "Sb", "Sb", "Sb", "Sb", "Sb", "Sb", "Sb", "Sb", "Sb", "Sb", "Sb", "Sb", "Sb", "Sb", "Sb", "Sb", "Sb", "Sb", "Sb", "Sb", "Sb", "Sb", "Sb", "Sb"], "positions_A": [[-7.512, 0.861, 20.841], [-7.513, 2.985, 22.275], [-5.669, 1.912, 19.382], [-3.836, 0.855, 20.848], [-3.84, 2.979, 22.285], [-1.998, 1.925, 19.384], [-5.674, 4.043, 20.841], [-5.676, 6.165, 22.279], [-3.834, 5.094, 19.388], [-0.156, 0.863, 20.836], [-0.154, 2.98, 22.282], [1.679, 1.924, 19.378], [-1.998, 4.041, 20.859], [-1.996, 6.173, 22.281], [-0.161, 5.103, 19.39], [-3.2, 3.285, 15.959], [-0.134, 0.094, 15.95], [-6.262, 0.1, 15.958], [-0.323, 3.583, 16.217], [-6.456, 3.593, 16.215], [-3.386, 0.408, 16.216], [-0.135, 3.325, 13.327], [-6.265, 3.325, 13.327], [-3.2, 0.14, 13.327], [-6.479, 0.362, 13.07], [-3.414, 3.548, 13.07], [-0.348, 0.362, 13.07], [-6.4, 0.28, 9.745], [-3.334, 3.465, 9.745], [-0.269, 0.28, 9.745], [-3.548, 0.502, 9.994], [-0.483, 3.688, 9.994], [-6.613, 3.688, 9.994], [-3.469, 0.42, 7.125], [-0.404, 3.605, 7.125], [-6.534, 3.605, 7.125], [-0.618, 0.642, 6.829], [-6.748, 0.642, 6.829], [-3.683, 3.828, 6.829]]}}, {"contact_thickness": "10 planes", "contact_strains": [0.0283, -0.0316], "area_A2": 58.58, "weight": 0.5, "values": {"electron_barrier_eV": 0.282, "hole_barrier_eV": 1.704, "work_function_of_slab_underside_eV": 4.316, "vacuum_level_change_on_adding_sheet_eV": 0.985, "rigid_work_of_separation_J_per_m2": 0.384, "spacing_between_outer_planes_A": 3.21}, "largest_force_eV_per_A": 0.013, "structure_from_learned_potential": {"cell_A": [[-0.0, 6.371, 0.0], [-9.195, -3.185, 0.0], [0.0, 0.0, 32.297]], "symbols": ["Zr", "S", "S", "Zr", "S", "S", "Zr", "S", "S", "Zr", "S", "S", "Zr", "S", "S", "Sb", "Sb", "Sb", "Sb", "Sb", "Sb", "Sb", "Sb", "Sb", "Sb", "Sb", "Sb", "Sb", "Sb", "Sb", "Sb", "Sb", "Sb", "Sb", "Sb", "Sb", "Sb", "Sb", "Sb", "Sb", "Sb", "Sb", "Sb", "Sb", "Sb"], "positions_A": [[-13.314, 1.184, 23.872], [-13.314, 3.309, 25.296], [-11.478, 2.244, 22.398], [-9.641, 1.183, 23.866], [-9.641, 3.307, 25.294], [-7.798, 2.243, 22.404], [-11.478, 4.368, 23.867], [-11.478, 6.493, 25.293], [-9.64, 5.43, 22.4], [-5.964, 1.186, 23.881], [-5.962, 3.312, 25.297], [-4.127, 2.246, 22.406], [-7.805, 4.366, 23.872], [-7.804, 6.493, 25.296], [-5.96, 5.435, 22.411], [-3.223, 3.284, 19.234], [-0.16, 0.096, 19.234], [-6.289, 0.094, 19.235], [-0.314, 3.573, 19.178], [-6.447, 3.565, 19.165], [-3.377, 0.387, 19.172], [-0.135, 3.325, 16.256], [-6.265, 3.325, 16.256], [-3.2, 0.14, 16.256], [-6.479, 0.362, 16.281], [-3.414, 3.548, 16.281], [-0.348, 0.362, 16.281], [-6.4, 0.28, 13.137], [-3.334, 3.465, 13.137], [-0.269, 0.28, 13.137], [-3.548, 0.502, 13.083], [-0.483, 3.688, 13.083], [-6.613, 3.688, 13.083], [-3.469, 0.42, 9.955], [-0.404, 3.605, 9.955], [-6.534, 3.605, 9.955], [-0.618, 0.642, 9.966], [-6.748, 0.642, 9.966], [-3.683, 3.828, 9.966], [-0.539, 0.56, 7.042], [-6.669, 0.56, 7.042], [-3.604, 3.745, 7.042], [-6.883, 3.968, 7.0], [-3.818, 0.782, 7.0], [-0.753, 3.968, 7.0]]}, "structure_after_dft": {"cell_A": [[-0.0, 6.371, 0.0], [-9.195, -3.185, 0.0], [0.0, 0.0, 32.297]], "symbols": ["Zr", "S", "S", "Zr", "S", "S", "Zr", "S", "S", "Zr", "S", "S", "Zr", "S", "S", "Sb", "Sb", "Sb", "Sb", "Sb", "Sb", "Sb", "Sb", "Sb", "Sb", "Sb", "Sb", "Sb", "Sb", "Sb", "Sb", "Sb", "Sb", "Sb", "Sb", "Sb", "Sb", "Sb", "Sb", "Sb", "Sb", "Sb", "Sb", "Sb", "Sb"], "positions_A": [[-13.313, 1.168, 23.865], [-13.311, 3.28, 25.304], [-11.474, 2.219, 22.396], [-9.64, 1.161, 23.87], [-9.646, 3.278, 25.308], [-7.799, 2.223, 22.413], [-11.477, 4.35, 23.86], [-11.479, 6.464, 25.301], [-9.632, 5.4, 22.408], [-5.961, 1.164, 23.88], [-5.955, 3.282, 25.31], [-4.128, 2.22, 22.405], [-7.802, 4.344, 23.889], [-7.803, 6.47, 25.312], [-5.965, 5.406, 22.417], [-3.204, 3.286, 19.195], [-0.142, 0.097, 19.205], [-6.272, 0.096, 19.192], [-0.336, 3.581, 19.144], [-6.468, 3.576, 19.149], [-3.402, 0.396, 19.147], [-0.135, 3.325, 16.245], [-6.265, 3.325, 16.245], [-3.2, 0.14, 16.245], [-6.479, 0.362, 16.266], [-3.414, 3.548, 16.266], [-0.348, 0.362, 16.266], [-6.4, 0.28, 13.142], [-3.334, 3.465, 13.142], [-0.269, 0.28, 13.142], [-3.548, 0.502, 13.06], [-0.483, 3.688, 13.06], [-6.613, 3.688, 13.06], [-3.469, 0.42, 9.955], [-0.404, 3.605, 9.955], [-6.534, 3.605, 9.955], [-0.618, 0.642, 9.983], [-6.748, 0.642, 9.983], [-3.683, 3.828, 9.983], [-0.539, 0.56, 7.075], [-6.669, 0.56, 7.075], [-3.604, 3.745, 7.075], [-6.883, 3.968, 7.007], [-3.818, 0.782, 7.007], [-0.753, 3.968, 7.007]]}}], "notes_on_the_results": {"notes": ["in the first cell, the slab no longer has its crystal's structure, since two of its planes that were built 0.21 Å apart have changed places, and lie 0.26 Å apart", "in the second cell, the slab no longer has its crystal's structure, since two of its planes that were built 0.21 Å apart are now nearly level (0.03 Å apart)", "in the slab's own method the sheet's conduction edge lies at +0.07 eV from the Fermi level, so with 0.1 eV of smearing electrons enter that band and hold the Fermi level there; the electron barrier uses HSE06's edge with its spin–orbit shift, which lies at +0.19 eV from that one"]}, "run_times": ["starting structure from the learned potential PET-MAD, 2 runs (39 to 45 atoms): 19 to 25 s each on 16 vCPUs (AMD EPYC).", "r²SCAN+rVV10 relaxation in our DFT code, 2 runs (39 to 45 atoms): 138 to 537 s each on 16 vCPUs (AMD EPYC, Intel Xeon).", "r²SCAN+rVV10 single point in our DFT code, 2 runs (39 to 45 atoms): 103 to 403 s each on 16 vCPUs (AMD EPYC, Intel Xeon).", "r²SCAN+rVV10 single points on the whole and its two parts in our DFT code, 2 runs (39 to 45 atoms): 111 s each on 16 vCPUs (AMD EPYC).", "single point in r²SCAN+rVV10, in our DFT code, 2 runs (24 to 30 atoms): 34 to 94 s each on 8 vCPUs (AMD EPYC)."]}